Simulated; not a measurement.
{"series": "recombinative desorption, as the reaction changes (crystal: Si₀.₅Ge₀.₅; face: (001)-2×1; cover of the other sites: none; site: the two atoms of one dimer; site's atoms: Ge and Ge; strain: that of growth on Si)", "what_changes": "the reaction", "about": "These values are gathered from the members' own records, and the series may have further members that aren't given here. A pair of members is compared in the methods that have both. The methods disagree on it if two put it in opposite orders, each by more than any stated margin, and it's otherwise too close to tell if one is within that margin. Signs are counted likewise. A percentage is null where the mean size is within the margin. Agreement between methods doesn't show that they're right.", "quantities": [{"quantity": "the barrier from the lowest earlier minimum on the surface to the saddle, in eV", "methods_and_checks": ["Plane-wave PAW DFT on slabs in the DFT code, with no zero-point terms. A learned potential proposed the structures, r²SCAN+rVV10 converged them, and any other method is a single point on those. This sort of step missed our check against measurements. Against 6 measured barriers to the desorption of H₂ from Si, Ge and diamond, and of HCl and HBr from Ge, with zero-point terms added and the lowest of our mechanisms for each, r²SCAN+rVV10 was off by 0.33 eV on average (15% of their mean size), and too high in 4. On the same structures the error was 0.34 eV (15%) in HSE06-D3(BJ), 0.43 eV (19%) in rev-vdW-DF2, 0.49 eV (21%) in RPBE. Of 8 differences over 0.3 eV between those cases, r²SCAN+rVV10 had the right sign in 8, and was off by 0.63 eV (39%) on average. Most of the references rest on desorption peaks with an assumed prefactor, and are uncertain by about 15%. The largest misses, on diamond, are each for one mechanism. RPBE has no dispersion term, so can put a state that dispersion binds, as it does a large adsorbed molecule, far too high. The methods' agreement is therefore also counted without it."], "members": [{"member": "Cl* + H* → HCl(g), at the two atoms of one dimer (Ge–Cl and Ge–H)", "note": "Its own record lists a doubt.", "r²SCAN+rVV10": 1.71, "HSE06-D3(BJ)": 1.71, "rev-vdW-DF2": 1.49, "RPBE": 1.53}, {"member": "H* + H* → H₂(g), at the two atoms of one dimer (Ge–H and Ge–H)", "note": "Its own record lists a doubt.", "r²SCAN+rVV10": 2.0, "HSE06-D3(BJ)": 2.0, "rev-vdW-DF2": 1.73, "RPBE": 1.76}], "agreement": {"margin": 0.03, "all methods but RPBE": {"on_each_member's_sign": {"agree": 2, "disagree": 0}, "on_each_pair's_order": {"agree": 1, "disagree": 0}}, "all methods": {"on_each_member's_sign": {"agree": 2, "disagree": 0}, "on_each_pair's_order": {"agree": 1, "disagree": 0}}, "HSE06-D3(BJ) against r²SCAN+rVV10": {"on_each_member's_sign": {"agree": 2, "disagree": 0}, "on_each_pair's_order": {"agree": 1, "disagree": 0}, "mean_difference": 0.0, "mean_absolute_difference_as_percent_of_the_mean_size": 0.0, "mean_absolute_difference_in_changes_between_members_as_percent_of_their_mean_size": 0.0}, "rev-vdW-DF2 against r²SCAN+rVV10": {"on_each_member's_sign": {"agree": 2, "disagree": 0}, "on_each_pair's_order": {"agree": 1, "disagree": 0}, "mean_difference": -0.245, "mean_absolute_difference_as_percent_of_the_mean_size": 13.2, "mean_absolute_difference_in_changes_between_members_as_percent_of_their_mean_size": 17.2}, "RPBE against r²SCAN+rVV10": {"on_each_member's_sign": {"agree": 2, "disagree": 0}, "on_each_pair's_order": {"agree": 1, "disagree": 0}, "mean_difference": -0.21, "mean_absolute_difference_as_percent_of_the_mean_size": 11.3, "mean_absolute_difference_in_changes_between_members_as_percent_of_their_mean_size": 20.7}}}, {"quantity": "the largest rise on the whole way from the reactants to the products, any desorption included, in eV", "methods_and_checks": ["Plane-wave PAW DFT on slabs in the DFT code, with no zero-point terms. A learned potential proposed the structures, r²SCAN+rVV10 converged them, and any other method is a single point on those. This sort of step missed our check against measurements. Against 6 measured barriers to the desorption of H₂ from Si, Ge and diamond, and of HCl and HBr from Ge, with zero-point terms added and the lowest of our mechanisms for each, r²SCAN+rVV10 was off by 0.33 eV on average (15% of their mean size), and too high in 4. On the same structures the error was 0.34 eV (15%) in HSE06-D3(BJ), 0.43 eV (19%) in rev-vdW-DF2, 0.49 eV (21%) in RPBE. Of 8 differences over 0.3 eV between those cases, r²SCAN+rVV10 had the right sign in 8, and was off by 0.63 eV (39%) on average. Most of the references rest on desorption peaks with an assumed prefactor, and are uncertain by about 15%. The largest misses, on diamond, are each for one mechanism. RPBE has no dispersion term, so can put a state that dispersion binds, as it does a large adsorbed molecule, far too high. The methods' agreement is therefore also counted without it."], "members": [{"member": "Cl* + H* → HCl(g), at the two atoms of one dimer (Ge–Cl and Ge–H)", "note": "Its own record lists a doubt.", "r²SCAN+rVV10": 1.87, "HSE06-D3(BJ)": 1.82, "rev-vdW-DF2": 1.52, "RPBE": 1.53}, {"member": "H* + H* → H₂(g), at the two atoms of one dimer (Ge–H and Ge–H)", "note": "Its own record lists a doubt.", "r²SCAN+rVV10": 2.0, "HSE06-D3(BJ)": 2.0, "rev-vdW-DF2": 1.73, "RPBE": 1.76}], "agreement": {"margin": 0.03, "all methods but RPBE": {"on_each_member's_sign": {"agree": 2, "disagree": 0}, "on_each_pair's_order": {"agree": 1, "disagree": 0}}, "all methods": {"on_each_member's_sign": {"agree": 2, "disagree": 0}, "on_each_pair's_order": {"agree": 1, "disagree": 0}}, "HSE06-D3(BJ) against r²SCAN+rVV10": {"on_each_member's_sign": {"agree": 2, "disagree": 0}, "on_each_pair's_order": {"agree": 1, "disagree": 0}, "mean_difference": -0.025, "mean_absolute_difference_as_percent_of_the_mean_size": 1.3, "mean_absolute_difference_in_changes_between_members_as_percent_of_their_mean_size": 38.5}, "rev-vdW-DF2 against r²SCAN+rVV10": {"on_each_member's_sign": {"agree": 2, "disagree": 0}, "on_each_pair's_order": {"agree": 1, "disagree": 0}, "mean_difference": -0.31, "mean_absolute_difference_as_percent_of_the_mean_size": 16.0, "mean_absolute_difference_in_changes_between_members_as_percent_of_their_mean_size": 61.5}, "RPBE against r²SCAN+rVV10": {"on_each_member's_sign": {"agree": 2, "disagree": 0}, "on_each_pair's_order": {"agree": 1, "disagree": 0}, "mean_difference": -0.29, "mean_absolute_difference_as_percent_of_the_mean_size": 15.0, "mean_absolute_difference_in_changes_between_members_as_percent_of_their_mean_size": 76.9}}}, {"quantity": "the reaction energy, in eV", "methods_and_checks": ["Plane-wave PAW DFT on slabs in the DFT code, with no zero-point terms. A learned potential proposed the structures, r²SCAN+rVV10 converged them, and any other method is a single point on those. This sort of step missed our check against measurements. Against 6 measured barriers to the desorption of H₂ from Si, Ge and diamond, and of HCl and HBr from Ge, with zero-point terms added and the lowest of our mechanisms for each, r²SCAN+rVV10 was off by 0.33 eV on average (15% of their mean size), and too high in 4. On the same structures the error was 0.34 eV (15%) in HSE06-D3(BJ), 0.43 eV (19%) in rev-vdW-DF2, 0.49 eV (21%) in RPBE. Of 8 differences over 0.3 eV between those cases, r²SCAN+rVV10 had the right sign in 8, and was off by 0.63 eV (39%) on average. Most of the references rest on desorption peaks with an assumed prefactor, and are uncertain by about 15%. The largest misses, on diamond, are each for one mechanism. RPBE has no dispersion term, so can put a state that dispersion binds, as it does a large adsorbed molecule, far too high. The methods' agreement is therefore also counted without it."], "members": [{"member": "Cl* + H* → HCl(g), at the two atoms of one dimer (Ge–Cl and Ge–H)", "note": "Its own record lists a doubt.", "r²SCAN+rVV10": 1.87, "HSE06-D3(BJ)": 1.82, "rev-vdW-DF2": 1.52, "RPBE": 1.21}, {"member": "H* + H* → H₂(g), at the two atoms of one dimer (Ge–H and Ge–H)", "note": "Its own record lists a doubt.", "r²SCAN+rVV10": 1.22, "HSE06-D3(BJ)": 1.19, "rev-vdW-DF2": 0.81, "RPBE": 0.66}], "agreement": {"margin": 0.03, "all methods but RPBE": {"on_each_member's_sign": {"agree": 2, "disagree": 0}, "on_each_pair's_order": {"agree": 1, "disagree": 0}}, "all methods": {"on_each_member's_sign": {"agree": 2, "disagree": 0}, "on_each_pair's_order": {"agree": 1, "disagree": 0}}, "HSE06-D3(BJ) against r²SCAN+rVV10": {"on_each_member's_sign": {"agree": 2, "disagree": 0}, "on_each_pair's_order": {"agree": 1, "disagree": 0}, "mean_difference": -0.04, "mean_absolute_difference_as_percent_of_the_mean_size": 2.6, "mean_absolute_difference_in_changes_between_members_as_percent_of_their_mean_size": 3.1}, "rev-vdW-DF2 against r²SCAN+rVV10": {"on_each_member's_sign": {"agree": 2, "disagree": 0}, "on_each_pair's_order": {"agree": 1, "disagree": 0}, "mean_difference": -0.38, "mean_absolute_difference_as_percent_of_the_mean_size": 24.6, "mean_absolute_difference_in_changes_between_members_as_percent_of_their_mean_size": 9.2}, "RPBE against r²SCAN+rVV10": {"on_each_member's_sign": {"agree": 2, "disagree": 0}, "on_each_pair's_order": {"agree": 1, "disagree": 0}, "mean_difference": -0.61, "mean_absolute_difference_as_percent_of_the_mean_size": 39.5, "mean_absolute_difference_in_changes_between_members_as_percent_of_their_mean_size": 15.4}}}]}